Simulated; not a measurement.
{"formula": "TlBaSrCa2Cu3O9", "space_group": "Pm", "property": "orbital make-up of the electronic states", "method": {"name": "r²SCAN, with Löwdin's projections of the states", "program": "our DFT code", "known_error": "In our tests on 61 crystals, our DFT code and VASP agreed within 0.05 eV on a centre and 1 point on a share nine times in ten, but another choice of orbitals often changes a share by 10 to 60% of itself, and typically moves a centre by 0.1 eV, or by 0.3 for an early metal's d and 0.7 for a metal's p."}, "notes": ["Our DFT code projects the states on free atoms' orbitals, made orthogonal by Löwdin's method, and our own script averages over energy, so counts and shares are approximate.", "A shell's centre is the mean energy of the middle 80% of its filled states, over all its element's atoms, and its marks are the means around their 10% and 90% points. Its count includes its share of the bonds, so a formally empty shell has one too.", "What a shell has below the lowest energy that is counted, as in the 2s bands of N, O and F, is left out, so its count can be short.", "Energies are from the Fermi level, and states are counted down to −12 eV, or −17 for Tl 6s and Ba 5p. A shell may have gaps between its marks, so its centre is a mean and needn't be a level. Weight in a distant band can pull a mark far out, and the centre too.", "Densities of states are of both spins, and are converged to about 5%, except beside narrow peaks and in dips. Those at the Fermi level are averaged over about 0.1 eV, so beside a steep edge they take in its tail.", "The rest of the states lies in shells that aren't named, such as most elements' outer s, or in no orbital, as between the atoms. Most metals' empty p shells aren't projected on, so their neighbours' counts and shares take in part of that weight.", "The empty d shells of Ba, Sr and Ca are projected on for the shares, and not for the counts.", "The d shells of Ba, Sr and Ca are wide enough to take in part of the neighbours' states, so their weight at the Fermi level can be too high.", "These states are calculated without spin–orbit coupling, which would split Ba 5p and Tl 6p.", "The remaining notes are on the crystal's structure and ground state.", "r²SCAN binds monovalent Cu in oxides too weakly against divalent Cu and the metal, by about 0.1 eV for each Cu atom in our test against measurement. So it makes Cu₂O unstable against CuO and Cu, though the real one is stable.", "Without a U, r²SCAN can turn an insulating oxide or halide with moments into a metal.", "r²SCAN can give a metal moments that are too large, or that the real one lacks, and can choose the wrong order."], "values": {"filled_shells": {"Tl 6s": {"electrons_per_atom": 0.9, "centre_eV": -5.25, "lower_mark_eV": -5.8, "upper_mark_eV": -3.5}, "Tl 6p": {"electrons_per_atom": 0.8, "centre_eV": -2.48, "lower_mark_eV": -5.2, "upper_mark_eV": -1.2}, "Ba 5p": {"electrons_per_atom": 5.9, "centre_eV": -10.69, "lower_mark_eV": -11.2, "upper_mark_eV": -9.2}, "Cu 3d": {"electrons_per_atom": 9.2, "centre_eV": -2.85, "lower_mark_eV": -5.0, "upper_mark_eV": -1.0}, "O 2p": {"electrons_per_atom": 5.2, "centre_eV": -2.48, "lower_mark_eV": -5.4, "upper_mark_eV": -0.7}}, "states_at_the_fermi_level_per_eV_per_atom": 0.16, "mean_states_per_eV_per_atom_in_ranges_from_the_fermi_level": {"−1.5 to 0 eV": 0.98, "−0.3 to 0 eV": 0.19, "0 to 0.3 eV": 0.15, "0 to 1.5 eV": 0.11}, "shares_at_the_fermi_level_percent": {"O 2p": 48, "Cu 3d": 41, "the rest": 9}, "states_at_the_fermi_level_per_eV_per_atom_of_its_element": {"Tl 6s": 0.008, "Tl 6p": 0.009, "Ba 5d": 0.004, "Sr 4d": 0.007, "Ca 3d": 0.004, "Cu 3d": 0.38, "O 2p": 0.15}}, "structure": {"cell": {"a": 3.798, "b": 3.784, "c": 15.602, "beta": 90.09}, "sites": [["Tl", "1a", -0.0181, 0, 0.0025], ["Ba", "1b", 0.4262, 0.5, 0.8318], ["Sr", "1b", 0.4238, 0.5, 0.1645], ["Ca", "1b", 0.4238, 0.5, 0.3859], ["Ca", "1b", 0.4252, 0.5, 0.5969], ["Cu", "1a", 0.9246, 0, 0.4909], ["Cu", "1a", 0.9227, 0, 0.2804], ["Cu", "1a", 0.9255, 0, 0.699], ["O", "1a", 0.4246, 0, 0.4907], ["O", "1a", 0.4226, 0, 0.29], ["O", "1a", 0.4255, 0, 0.6912], ["O", "1a", 0.9077, 0, 0.1362], ["O", "1a", 0.9169, 0, 0.8687], ["O", "1b", 0.3482, 0.5, 0.0056], ["O", "1b", 0.9246, 0.5, 0.4906], ["O", "1b", 0.9237, 0.5, 0.2909], ["O", "1b", 0.9261, 0.5, 0.69]], "relaxed_in": "r²SCAN", "starting_structure": "a calculated one from the Materials Project"}, "ground_state": {"method": "r²SCAN", "program": "our DFT code", "energy_above_hull_meV_per_atom": 15, "magnetic_order": "antiferromagnetic"}, "notes_on_the_results": {"notes": ["Within 1.5 eV of the Fermi level the density of states, per eV and atom and averaged over about 0.1 eV, is highest (1.54) at −0.95 eV. It stays above half of that from −2.38 to −0.58 eV, which reaches beyond those 1.5 eV. Within 1.5 eV of the Fermi level it is lowest (0.072) at +0.85 eV."]}, "run_times": {"this_property": ["Our DFT code, r²SCAN single point with density of states, 4 runs (34 atoms, 845-point k-mesh for the density of states, spin-polarised): from 7.6 min (400 k-points) to 14 min (147 k-points) on 16 vCPUs, summing to 41 min.", "Of these, the runs added for the analysis of the shells (methods run: r²SCAN) used 5.8 vCPU-hours.", "Of these, the runs added for the analysis of the Fermi level (methods run: r²SCAN) used 5.1 vCPU-hours.", "A calculation may also rest on runs that weren't added for it."]}}